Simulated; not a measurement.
{"formula": "CsSrAsCl6", "space_group": "P312", "property": "orbital make-up of the electronic states", "method": {"name": "r²SCAN+rVV10, with Löwdin's projections of the states", "program": "our DFT code", "known_error": "In our tests on 61 crystals, our DFT code and VASP agreed within 0.05 eV on a centre and 1 point on a share nine times in ten, but another choice of orbitals often changes a share by 10 to 60% of itself, and typically moves a centre by 0.1 eV, or by 0.3 for an early metal's d and 0.7 for a metal's p."}, "notes": ["Our DFT code projects the states on free atoms' orbitals, made orthogonal by Löwdin's method, and our own script averages over energy, so counts and shares are approximate.", "A shell's centre is the mean energy of the middle 80% of its filled states, over all its element's atoms, and its marks are the means around their 10% and 90% points. Its count includes its share of the bonds, so a formally empty shell has one too.", "Energies are from the valence-band top, and states are counted down to −17 eV. A shell may have gaps between its marks, so its centre is a mean and needn't be a level. Weight in a distant band can pull a mark far out, and the centre too.", "The shares of the highest filled and the lowest empty state are means over any states that are degenerate with them. Those within 0.3 eV can differ, since a flatter band nearby can outweigh that state.", "The rest of the states lies in shells that aren't named, such as most elements' outer s, or in no orbital, as between the atoms. Most metals' empty p shells aren't projected on, so their neighbours' counts and shares take in part of that weight.", "The empty d shell of Sr is projected on for the shares, and not for the counts.", "The empty d shell of Cs isn't projected on, so the other atoms' shares take in part of that weight.", "The d shell of Sr is wide enough to take in part of the neighbours' states, so its weight in the filled states can be too high.", "These states are calculated without spin–orbit coupling, which would split Cs 5p.", "The remaining notes are on the crystal's structure and ground state.", "The gap of a halide in r²SCAN+rVV10 is typically 25 to 35% too narrow, by our tests."], "structure": {"cell": {"a": 7.075, "c": 7.373}, "sites": [["Cs", "1a", 0, 0, 0], ["Sr", "1d", "1/3", "2/3", 0.5], ["As", "1f", "2/3", "1/3", 0.5], ["Cl", "6l", 0.3884, 0.0392, 0.7006]], "relaxed_in": "r²SCAN+rVV10", "starting_structure": "a calculated one from the Alexandria database"}, "values": {"filled_shells": {"Cs 5p": {"electrons_per_atom": 6.0, "centre_eV": -6.45, "lower_mark_eV": -6.5, "upper_mark_eV": -6.2}, "As 4s": {"electrons_per_atom": 2.0, "centre_eV": -8.8, "lower_mark_eV": -14.7, "upper_mark_eV": -0.1}, "As 4p": {"electrons_per_atom": 2.2, "centre_eV": null, "lower_mark_eV": null, "upper_mark_eV": -3.8}, "Cl 3p": {"electrons_per_atom": 5.6, "centre_eV": -1.71, "lower_mark_eV": -3.5, "upper_mark_eV": -0.9}}, "shares_within_0.3_eV_of_the_valence_band_top_percent": {"Cl 3p": 76, "As 4s": 20, "Sr 4d": 2, "the rest": 2}, "shares_within_0.3_eV_of_the_conduction_band_bottom_percent": {"As 4p": 57, "Cl 3p": 27, "Sr 4d": 3, "the rest": 13}, "shares_of_the_highest_filled_state_percent": {"Cl 3p": 75, "As 4s": 20, "Sr 4d": 3, "the rest": 3}, "shares_of_the_lowest_empty_state_percent": {"As 4p": 55, "Cl 3p": 25, "Sr 4d": 5, "the rest": 15}}, "ground_state": {"method": "r²SCAN+rVV10", "program": "our DFT code", "energy_above_hull_meV_per_atom": 118, "magnetic_order": "none"}, "notes_on_the_results": {"notes": ["Part of As 4p lies far down, among the s bands, which pull its lower mark down to −14.1 eV, and can pull its centre too, which comes out at −4.96 eV, so neither is given as a value.", "The highest energy at which Cs 5p holds most of the states is −6.38 eV, and the next band begins 2.45 eV above that."]}, "run_times": {"this_property": ["Our DFT code, r²SCAN+rVV10 single point with density of states, 2 runs (9 atoms, 4×4×4 k-mesh, 648-point k-mesh for the density of states): 11 s each on 16 vCPUs (AMD EPYC).", "Of these, the runs added for the analysis of the shells (methods run: r²SCAN+rVV10) used 2.9 vCPU-minutes.", "Of these, the runs added for the analysis of the band edges (methods run: r²SCAN+rVV10) used 2.9 vCPU-minutes.", "A calculation may also rest on runs that weren't added for it."]}}